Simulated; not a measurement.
{"formula": "Sr2GeS4", "space_group": "Pnma", "property": "band gap", "method": {"name": "HSE06, without phonons or spin–orbit coupling, but for the values that name the coupling", "program": "dft", "known_error": "In our tests on 150 semiconductors to which it gave 1 to 4 eV, HSE06 missed the measured gap by 0.3 eV on average, and was up to about 1 eV too narrow in ionic ones."}, "notes": ["HSE06's band edges were sought on its k-mesh, at points where the ground state's bands lie at or near their edges, and where its own levels pointed to a narrower gap. So a place that symmetry doesn't fix is usually taken from those bands, and is only rough.", "Coordinates of k are in the reciprocal axes of the conventional cell."], "caution": "The crystal's structure or ground state is in some doubt; see the notes after the results.", "structure": {"cell": {"a": 14.098, "b": 8.725, "c": 6.47}, "sites": [["Sr", "4a", 0, 0, 0], ["Sr", "4c", 0.223, 0.25, 0.4736], ["Ge", "4c", 0.4042, 0.25, 0.9071], ["S", "4c", 0.051, 0.25, 0.7221], ["S", "4c", 0.4089, 0.25, 0.247], ["S", "8d", 0.1706, 0.5491, 0.2709]], "relaxed_in": "r²SCAN+rVV10", "starting_structure": "a calculated one from the Open Quantum Materials Database"}, "values": {"band_gap_eV": 3.73, "gap_type": "direct", "valence_top_at": "near k = (0, 0, 0.45)", "conduction_bottom_at": "near k = (0, 0, 0.45)", "least_direct_gap_eV": 3.73, "band_gap_with_spin_orbit_eV": 3.73}, "ground_state": {"method": "r²SCAN+rVV10", "program": "dft", "energy_above_hull_meV_per_atom": 23, "band_gap_eV": 2.96, "magnetic_order": "none"}, "notes_on_the_results": {"notes": ["Spin–orbit coupling doesn't change the gap in r²SCAN on this structure, and so is taken not to change HSE06's.", "The remaining notes are on the crystal's structure and ground state.", "The crystal lies 23 meV per atom above another structure of this formula, one from the Materials Project in space group P2_1/m."]}, "run_times": {"this_property": ["HSE06 single point with band energies (28 atoms, 8 k-points, bands at 6 k-points): 31 s on 32 vCPUs (AMD EPYC).", "r²SCAN single point (28 atoms, 12 k-points): 18 s on 4 vCPUs (AMD EPYC).", "r²SCAN single point (28 atoms, 48 k-points): 14 s on 16 vCPUs (AMD EPYC).", "r²SCAN single point with band energies, 3 runs (28 atoms, 12 k-points): from 14 s (bands at 29 k-points) to 29 s (bands at 80 k-points) on 16 vCPUs (AMD EPYC), summing to 59 s.", "r²SCAN+SOC single point with band energies (28 atoms, 12 k-points, with a search for the band edges over many further k-points): 30 s on 16 vCPUs (AMD EPYC).", "Together these used 45 vCPU-minutes.", "Of these, the runs added for a study of the band edges with spin–orbit coupling (methods run: r²SCAN, r²SCAN+SOC) used 29 vCPU-minutes.", "A calculation may also rest on runs that weren't added for it."]}}